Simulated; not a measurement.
{"formula": "Sc3RuPt2Ga3", "space_group": "P-62m", "property": "Mössbauer parameters", "of": {"nucleus": "99Ru"}, "method": {"name": "r²SCAN", "program": "dft", "known_error": "In our tests its isomer shifts missed 11 measured ones by 0.06 mm/s on average, of a range of 1.9."}, "notes": ["The parameters are for atoms at rest. Velocities are for the γ ray of 89.4 keV. The coupling is eQVzz, for the excited level's tabulated quadrupole moment Q of +231 mb (Stone, IAEA, INDC(NDS)-0833, 2021).", "The isomer shift is against Ru metal, from the density at the nucleus by a straight line that is fitted to the measured shifts of 11 sites. Four of those are complex ions, which we calculated in salts of our own choice. We haven't compared this nucleus's calculated couplings with measured ones.", "Spin–orbit coupling is left out, which can move the gradients at and beside Pt. In our tests it moved some heavy elements' by next to nothing, and Bi's in Bi₂Se₃ by over half."], "structure": {"cell": {"a": 7.319, "c": 3.274}, "sites": [["Sc", "3f", 0.388, 0, 0], ["Ru", "1a", 0, 0, 0], ["Pt", "2d", "1/3", "2/3", 0.5], ["Ga", "3g", 0.7254, 0, 0.5]], "relaxed_in": "r²SCAN", "starting_structure": "a calculated one from the Open Quantum Materials Database"}, "values": {"sites": {"Ru": {"isomer_shift_mm_per_s": -0.37, "quadrupole_coupling_mm_per_s": 0.84, "Vzz_1e21_V_per_m2": 10.8, "asymmetry": 0, "Vzz_axis": "along c"}}}, "ground_state": {"method": "r²SCAN", "program": "dft", "energy_above_hull_meV_per_atom": 0, "magnetic_order": "none"}, "notes_on_the_results": {"notes": ["By Löwdin's projections, Ru's d orbitals hold 7.53 electrons, and dxy + dx²−y² − (dxz + dyz)/2 − dz² is +0.32, with z along the axis of Vzz. These counts move charge from anions to cations, so they compare only between sites with like neighbours, and to about 0.03 electron. A positive imbalance makes Vzz more positive, but uneven p orbitals, which aren't counted, often outweigh it."]}, "run_times": {"this_property": ["r²SCAN single point with electric field gradients (9 atoms, 3,025 k-points): 19 s on 16 vCPUs (AMD EPYC).", "r²SCAN single point with electric field gradients (9 atoms, 1,539 k-points): 30 s on 4 vCPUs (AMD EPYC).", "r²SCAN single point (9 atoms, 735 k-points): 34 s on 4 vCPUs (AMD EPYC).", "Together these used 9.3 vCPU-minutes."]}}